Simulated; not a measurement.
{"series": "Crystals in Cmcm with 2 Ge and 2 X in the primitive cell: Hall coefficients", "what_changes": "the element X, and at times its site or the structure's type", "about": "These values are gathered from the members' own records, and the series may have further members that aren't given here. A pair of members is compared in the methods that have both. The methods disagree on it if two put it in opposite orders, each by more than any stated margin, and it's otherwise too close to tell if one is within that margin. Signs are counted likewise. A percentage is null where the mean size is within the margin. Agreement between methods doesn't show that they're right.", "quantities": [{"quantity": "the mean weak-field Hall coefficient at 295 K, for equal mean free paths, in 1e-10 m³/C", "methods_and_checks": ["Plane-wave PAW DFT, on perfect crystals at zero pressure, some of which may really be disordered, or stable only at another pressure or temperature. The main method is r²SCAN. Every method takes the main one's 0 K lattice. The transport is semiclassical, and the scattering isn't calculated: all states are assumed to have equal paths. The mean is a third of the Hall tensor's trace, and is negative for electrons. Our Hall coefficients missed their lab check, which was fixed beforehand for equal paths. In 15 nonmagnetic compounds at room temperature, two of them silicides and none an aluminide, the main method's differed from the measured ones by a median 59%, with one sign wrong, and 5 of 14 elements' signs were wrong too. For equal times the compounds' differed by 57%, with no sign wrong. With the phonons' own scattering they differed by 39%, with no sign wrong, in the 14 that gave a value. Most of the measurements are of films or were read off figures, and three doubtful ones were left out. Other studies of three of our worst misses, which we looked for only afterwards, differ from those used by up to tenfold and lie nearer to ours, so these figures may overstate our errors up to twofold."], "members": [{"member": "CaGe (Cmcm)", "note": "The mean Hall coefficient's sign depends on the scattering: r²SCAN's for equal paths is the opposite of that for equal times and the phonons' own scattering in r²SCAN and RPBE, and so may be wrong. In r²SCAN its bands' parts of the mean Hall coefficient for equal paths nearly cancel, so unequal scattering could change even its sign. In r²SCAN its ρλ differs 2.7-fold between directions, so a polycrystal's Hall coefficient can lie far from this mean.", "r²SCAN": -3.25, "PBEsol": -2.92, "LAK": -3.05, "HSE06": -3.47, "r²SCAN with spin–orbit coupling": -3.2}, {"member": "ScGe (Cmcm)", "note": "In HSE06 the program warned of a possible lower state, with a gap or unpaired spins, though true metals can get that warning too. None was searched for. In r²SCAN its ρλ differs 6.8-fold between directions, so a polycrystal's Hall coefficient can lie far from this mean.", "r²SCAN": 2.61, "PBEsol": 2.9, "LAK": 2.79, "HSE06": 2.6, "r²SCAN with spin–orbit coupling": 2.6}, {"member": "SrGe (Cmcm)", "note": "In r²SCAN its ρλ differs 3.6-fold between directions, so a polycrystal's Hall coefficient can lie far from this mean.", "r²SCAN": -9.59, "PBEsol": -8.42, "LAK": -11.0, "HSE06": -10.1, "r²SCAN with spin–orbit coupling": -9.44}, {"member": "YGe (Cmcm)", "note": "In HSE06 the program warned of a possible lower state, with a gap or unpaired spins, though true metals can get that warning too. None was searched for. For a field along at least one axis, the Hall coefficient's sign depends on the scattering. In r²SCAN its ρλ differs 8.5-fold between directions, so a polycrystal's Hall coefficient can lie far from this mean.", "r²SCAN": 2.44, "PBEsol": 1.74, "LAK": 2.81, "HSE06": 2.64, "r²SCAN with spin–orbit coupling": 2.5}, {"member": "BaGe (Cmcm)", "note": "The mean Hall coefficient's sign depends on the scattering: r²SCAN's for equal paths is the opposite of that for equal times, and so may be wrong. In r²SCAN its ρλ differs 5.3-fold between directions, so a polycrystal's Hall coefficient can lie far from this mean.", "r²SCAN": -30.8, "PBEsol": -18.0, "LAK": -30.2, "HSE06": -34.4, "r²SCAN with spin–orbit coupling": -31.2}], "agreement": {"margin": 0.05, "all methods": {"on_each_member's_sign": {"agree": 5, "disagree": 0}, "on_each_pair's_order": {"agree": 9, "disagree": 0, "too_close_to_tell": 1}}, "PBEsol against r²SCAN": {"on_each_member's_sign": {"agree": 5, "disagree": 0}, "on_each_pair's_order": {"agree": 10, "disagree": 0}, "mean_difference": 2.78, "mean_absolute_difference_as_percent_of_the_mean_size": 31.4, "mean_absolute_difference_in_changes_between_members_as_percent_of_their_mean_size": 35.4}, "LAK against r²SCAN": {"on_each_member's_sign": {"agree": 5, "disagree": 0}, "on_each_pair's_order": {"agree": 9, "disagree": 0, "too_close_to_tell": 1}, "mean_difference": -0.012, "mean_absolute_difference_as_percent_of_the_mean_size": 5.7, "mean_absolute_difference_in_changes_between_members_as_percent_of_their_mean_size": 5.3}, "HSE06 against r²SCAN": {"on_each_member's_sign": {"agree": 5, "disagree": 0}, "on_each_pair's_order": {"agree": 9, "disagree": 0, "too_close_to_tell": 1}, "mean_difference": -0.828, "mean_absolute_difference_as_percent_of_the_mean_size": 9.3, "mean_absolute_difference_in_changes_between_members_as_percent_of_their_mean_size": 10.3}, "r²SCAN with spin–orbit coupling against r²SCAN": {"on_each_member's_sign": {"agree": 5, "disagree": 0}, "on_each_pair's_order": {"agree": 10, "disagree": 0}, "mean_difference": -0.03, "mean_absolute_difference_as_percent_of_the_mean_size": 1.4, "mean_absolute_difference_in_changes_between_members_as_percent_of_their_mean_size": 1.5}}}, {"quantity": "the mean weak-field Hall coefficient at 295 K, for equal relaxation times, in 1e-10 m³/C", "methods_and_checks": ["Plane-wave PAW DFT, on perfect crystals at zero pressure, some of which may really be disordered, or stable only at another pressure or temperature. The main method is r²SCAN. Every method takes the main one's 0 K lattice. The transport is semiclassical, and the scattering isn't calculated: all states are assumed to have equal times. The mean is a third of the Hall tensor's trace, and is negative for electrons. Our Hall coefficients missed their lab check, which was fixed beforehand for equal paths. In 15 nonmagnetic compounds at room temperature, two of them silicides and none an aluminide, the main method's differed from the measured ones by a median 59%, with one sign wrong, and 5 of 14 elements' signs were wrong too. For equal times the compounds' differed by 57%, with no sign wrong. With the phonons' own scattering they differed by 39%, with no sign wrong, in the 14 that gave a value. Most of the measurements are of films or were read off figures, and three doubtful ones were left out. Other studies of three of our worst misses, which we looked for only afterwards, differ from those used by up to tenfold and lie nearer to ours, so these figures may overstate our errors up to twofold."], "members": [{"member": "CaGe (Cmcm)", "note": "The mean Hall coefficient's sign depends on the scattering: r²SCAN's for equal paths is the opposite of that for equal times and the phonons' own scattering in r²SCAN and RPBE, and so may be wrong. In r²SCAN its bands' parts of the mean Hall coefficient for equal paths nearly cancel, so unequal scattering could change even its sign. In r²SCAN its ρλ differs 2.7-fold between directions, so a polycrystal's Hall coefficient can lie far from this mean.", "r²SCAN": 2.78, "PBEsol": 2.43, "LAK": 4.97, "HSE06": 2.65, "r²SCAN with spin–orbit coupling": 2.89}, {"member": "ScGe (Cmcm)", "note": "In HSE06 the program warned of a possible lower state, with a gap or unpaired spins, though true metals can get that warning too. None was searched for. In r²SCAN its ρλ differs 6.8-fold between directions, so a polycrystal's Hall coefficient can lie far from this mean.", "r²SCAN": 4.69, "PBEsol": 4.85, "LAK": 4.76, "HSE06": 4.56, "r²SCAN with spin–orbit coupling": 4.59}, {"member": "SrGe (Cmcm)", "note": "In r²SCAN its ρλ differs 3.6-fold between directions, so a polycrystal's Hall coefficient can lie far from this mean.", "r²SCAN": -1.64, "PBEsol": -1.51, "LAK": 2.8, "HSE06": -0.697, "r²SCAN with spin–orbit coupling": -1.27}, {"member": "YGe (Cmcm)", "note": "In HSE06 the program warned of a possible lower state, with a gap or unpaired spins, though true metals can get that warning too. None was searched for. For a field along at least one axis, the Hall coefficient's sign depends on the scattering. In r²SCAN its ρλ differs 8.5-fold between directions, so a polycrystal's Hall coefficient can lie far from this mean.", "r²SCAN": 4.91, "PBEsol": 4.4, "LAK": 5.14, "HSE06": 5.0, "r²SCAN with spin–orbit coupling": 5.01}, {"member": "BaGe (Cmcm)", "note": "The mean Hall coefficient's sign depends on the scattering: r²SCAN's for equal paths is the opposite of that for equal times, and so may be wrong. In r²SCAN its ρλ differs 5.3-fold between directions, so a polycrystal's Hall coefficient can lie far from this mean.", "r²SCAN": 6.09, "PBEsol": -10.3, "LAK": 21.6, "HSE06": 5.26, "r²SCAN with spin–orbit coupling": 5.17}], "agreement": {"margin": 0.05, "all methods": {"on_each_member's_sign": {"agree": 3, "disagree": 2}, "on_each_pair's_order": {"agree": 4, "disagree": 6}}, "PBEsol against r²SCAN": {"on_each_member's_sign": {"agree": 4, "disagree": 1}, "on_each_pair's_order": {"agree": 5, "disagree": 5}, "mean_difference": -3.39, "mean_absolute_difference_as_percent_of_the_mean_size": 87.2, "mean_absolute_difference_in_changes_between_members_as_percent_of_their_mean_size": 191.8}, "LAK against r²SCAN": {"on_each_member's_sign": {"agree": 4, "disagree": 1}, "on_each_pair's_order": {"agree": 9, "disagree": 1}, "mean_difference": 4.49, "mean_absolute_difference_as_percent_of_the_mean_size": 111.6, "mean_absolute_difference_in_changes_between_members_as_percent_of_their_mean_size": 199.5}, "HSE06 against r²SCAN": {"on_each_member's_sign": {"agree": 5, "disagree": 0}, "on_each_pair's_order": {"agree": 10, "disagree": 0}, "mean_difference": -0.0114, "mean_absolute_difference_as_percent_of_the_mean_size": 10.6, "mean_absolute_difference_in_changes_between_members_as_percent_of_their_mean_size": 21.4}, "r²SCAN with spin–orbit coupling against r²SCAN": {"on_each_member's_sign": {"agree": 5, "disagree": 0}, "on_each_pair's_order": {"agree": 10, "disagree": 0}, "mean_difference": -0.088, "mean_absolute_difference_as_percent_of_the_mean_size": 8.0, "mean_absolute_difference_in_changes_between_members_as_percent_of_their_mean_size": 15.9}}}, {"quantity": "the mean weak-field Hall coefficient at 295 K, for the phonons' own scattering, in 1e-10 m³/C", "methods_and_checks": ["Plane-wave PAW DFT, on perfect crystals at zero pressure, some of which may really be disordered, or stable only at another pressure or temperature. The main method is r²SCAN. The linearised Boltzmann equation was solved at 295 K, at each functional's own 0 K lattice and without spin–orbit coupling, with harmonic phonons and their couplings from density-functional perturbation theory. It leaves out thermal expansion, anharmonicity, defects and all other scattering. The mean is a third of the Hall tensor's trace, and is negative for electrons. Our Hall coefficients missed their lab check, which was fixed beforehand for equal paths. In 15 nonmagnetic compounds at room temperature, two of them silicides and none an aluminide, the main method's differed from the measured ones by a median 59%, with one sign wrong, and 5 of 14 elements' signs were wrong too. For equal times the compounds' differed by 57%, with no sign wrong. With the phonons' own scattering they differed by 39%, with no sign wrong, in the 14 that gave a value. Most of the measurements are of films or were read off figures, and three doubtful ones were left out. Other studies of three of our worst misses, which we looked for only afterwards, differ from those used by up to tenfold and lie nearer to ours, so these figures may overstate our errors up to twofold."], "members": [{"member": "CaGe (Cmcm)", "note": "In r²SCAN its ρλ differs 2.7-fold between directions, so a polycrystal's Hall coefficient can lie far from this mean. With the phonons' scattering, the methods disagree on the mean Hall coefficient's sign.", "r²SCAN": 1.41, "PBEsol": -0.442, "RPBE": 1.09}, {"member": "ScGe (Cmcm)", "note": "In HSE06 the program warned of a possible lower state, with a gap or unpaired spins, though true metals can get that warning too. None was searched for. In r²SCAN its ρλ differs 6.8-fold between directions, so a polycrystal's Hall coefficient can lie far from this mean.", "r²SCAN": 4.96, "PBEsol": 5.08, "RPBE": 5.25}, {"member": "SrGe (Cmcm)", "note": "In r²SCAN its ρλ differs 3.6-fold between directions, so a polycrystal's Hall coefficient can lie far from this mean.", "r²SCAN": -5.37, "PBEsol": -1.95, "RPBE": -4.03}, {"member": "YGe (Cmcm)", "note": "In HSE06 the program warned of a possible lower state, with a gap or unpaired spins, though true metals can get that warning too. None was searched for. In r²SCAN its ρλ differs 8.5-fold between directions, so a polycrystal's Hall coefficient can lie far from this mean.", "r²SCAN": 4.99, "PBEsol": 5.31, "RPBE": 4.11}, {"member": "BaGe (Cmcm)", "note": "In r²SCAN its ρλ differs 5.3-fold between directions, so a polycrystal's Hall coefficient can lie far from this mean.", "r²SCAN": -15.3, "PBEsol": -18.2, "RPBE": -24.5}], "agreement": {"margin": 0.05, "all methods": {"on_each_member's_sign": {"agree": 4, "disagree": 1}, "on_each_pair's_order": {"agree": 9, "disagree": 1}}, "PBEsol against r²SCAN": {"on_each_member's_sign": {"agree": 4, "disagree": 1}, "on_each_pair's_order": {"agree": 9, "disagree": 0, "too_close_to_tell": 1}, "mean_difference": -0.178, "mean_absolute_difference_as_percent_of_the_mean_size": 26.9, "mean_absolute_difference_in_changes_between_members_as_percent_of_their_mean_size": 29.1}, "RPBE against r²SCAN": {"on_each_member's_sign": {"agree": 5, "disagree": 0}, "on_each_pair's_order": {"agree": 9, "disagree": 0, "too_close_to_tell": 1}, "mean_difference": -1.75, "mean_absolute_difference_as_percent_of_the_mean_size": 37.6, "mean_absolute_difference_in_changes_between_members_as_percent_of_their_mean_size": 43.7}}}, {"quantity": "the transverse magnetoresistance at 295 K, in 10 T and for a path of 10 nm, in %", "methods_and_checks": ["Plane-wave PAW DFT, on perfect crystals at zero pressure, some of which may really be disordered, or stable only at another pressure or temperature. The main method is r²SCAN. Every method takes the main one's 0 K lattice. The transport is semiclassical, and the scattering isn't calculated: all states are assumed to have equal paths. It's a mean over three axes at right angles, and has no lab check."], "members": [{"member": "CaGe (Cmcm)", "r²SCAN": 0.6, "PBEsol": 0.77, "LAK": 0.68, "HSE06": 0.63, "r²SCAN with spin–orbit coupling": 0.98}, {"member": "ScGe (Cmcm)", "note": "In HSE06 the program warned of a possible lower state, with a gap or unpaired spins, though true metals can get that warning too. None was searched for.", "r²SCAN": 0.58, "PBEsol": 0.54, "LAK": 0.54, "HSE06": 0.58, "r²SCAN with spin–orbit coupling": 0.67}, {"member": "SrGe (Cmcm)", "r²SCAN": 1.1, "PBEsol": 1.2, "LAK": 1.2, "HSE06": 1.2, "r²SCAN with spin–orbit coupling": 1.4}, {"member": "YGe (Cmcm)", "note": "In HSE06 the program warned of a possible lower state, with a gap or unpaired spins, though true metals can get that warning too. None was searched for.", "r²SCAN": 0.75, "PBEsol": 1.0, "LAK": 0.64, "HSE06": 0.68, "r²SCAN with spin–orbit coupling": 0.84}, {"member": "BaGe (Cmcm)", "r²SCAN": 2.8, "PBEsol": 2.1, "LAK": 3.8, "HSE06": 2.9, "r²SCAN with spin–orbit coupling": 2.7}], "agreement": {"margin": 0.01, "all methods": {"on_each_member's_sign": {"agree": 5, "disagree": 0}, "on_each_pair's_order": {"agree": 9, "disagree": 1}}, "PBEsol against r²SCAN": {"on_each_member's_sign": {"agree": 5, "disagree": 0}, "on_each_pair's_order": {"agree": 10, "disagree": 0}, "mean_difference": -0.044, "mean_absolute_difference_as_percent_of_the_mean_size": 21.6, "mean_absolute_difference_in_changes_between_members_as_percent_of_their_mean_size": 42.7}, "LAK against r²SCAN": {"on_each_member's_sign": {"agree": 5, "disagree": 0}, "on_each_pair's_order": {"agree": 9, "disagree": 1}, "mean_difference": 0.206, "mean_absolute_difference_as_percent_of_the_mean_size": 22.8, "mean_absolute_difference_in_changes_between_members_as_percent_of_their_mean_size": 47.8}, "HSE06 against r²SCAN": {"on_each_member's_sign": {"agree": 5, "disagree": 0}, "on_each_pair's_order": {"agree": 10, "disagree": 0}, "mean_difference": 0.032, "mean_absolute_difference_as_percent_of_the_mean_size": 5.1, "mean_absolute_difference_in_changes_between_members_as_percent_of_their_mean_size": 8.9}, "r²SCAN with spin–orbit coupling against r²SCAN": {"on_each_member's_sign": {"agree": 5, "disagree": 0}, "on_each_pair's_order": {"agree": 9, "disagree": 1}, "mean_difference": 0.152, "mean_absolute_difference_as_percent_of_the_mean_size": 16.5, "mean_absolute_difference_in_changes_between_members_as_percent_of_their_mean_size": 23.7}}}]}